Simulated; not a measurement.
{"fragment": "BF2", "formula": "BF2", "face": "Rh(111)", "about": "Part of a network of reactions for the thermal atomic layer deposition of Rh on itself. The slab was cut from the crystal at rev-vdW-DF2's lattice (a = 3.811 Å), and is 6.6 Å thick, with its lowest 50% of atoms held. In rev-vdW-DF2's tests of this slab with Cl, CO and an adatom, a finer k-mesh than the energies' moved an energy of adsorption by up to 0.01 eV (0.6%), a wider cell (where the site was the same) by 0.04 eV (2.1%), and more held layers by 0.06 eV (3.0%), where the percentages are of those energies' mean size. The clean slab has no moment in rev-vdW-DF2, but r²SCAN+rVV10 has a magnetic state that is 3 meV an atom lower, which isn't used.", "method": "Plane-wave PAW DFT. rev-vdW-DF2 made the structures and vibrations, from starts that learned potentials proposed, and r²SCAN+rVV10, optB88-vdW and RPBE are single points on those structures. optB88-vdW is close kin to rev-vdW-DF2, so their agreement shows little, and RPBE has no dispersion, so it binds large fragments too weakly. A star marks what is adsorbed. Each fragment is alone in its cell on a clean face, where a film that grows is crowded and rough. Energies are electronic, with no zero-point energy unless they say so. The slab is Rh64, with its lowest 32 atoms held, in a cell of 1.01 nm² by 22.5 Å, with a dipole correction. Its k-mesh is 2×2 shifted for structures and 3×3 shifted for energies, which are extrapolated from a Gaussian smearing of 0.2 eV. Each energy had a search for lower electronic states. rev-vdW-DF2's also tested for a magnet, and the other methods have spin only where it found one. Free molecules and solids were relaxed in rev-vdW-DF2 too, in cells and meshes of their own, and each method has one cutoff for them and the slab. Atoms count as bonded within 1.22 times the sum of their covalent radii plus 0.1 Å, and hollows of different stacking aren't told apart. Wavenumbers are with the slab held still, so by the reduced mass the stretch of a bond to one of its atoms is too low, by up to about half where that atom is much the lighter.", "search": "The learned potential PET-MAD relaxed 112 starts, which were made by docking it at random sites. It then tried 64 changes to the lowest. Another learned potential relaxed 144 more starts. DFT relaxed 5 of the proposed structures.", "known_errors": ["Against 9 binding energies of H, O and small molecules on Ru, Rh and Ir, derived from measurements, the mean absolute error was 0.33 eV (29% of the mean size) in rev-vdW-DF2, 0.49 (43%) in r²SCAN+rVV10, 0.33 (29%) in optB88-vdW and 0.29 (25%) in RPBE. In rev-vdW-DF2, all of them were too strong. RPBE's error is mostly that of NH₃ and two alkanes, which it binds too weakly or not at all. In rev-vdW-DF2, 7 differences between them of over 0.2 eV (0.61 on average) were 25% off, and 100% had the right sign. So rev-vdW-DF2 missed our pass mark (0.2 eV and 25%, with differences under 50% off and 85% right in sign). Trends between faces are barely tested. No measured case had a halogen, a precursor or a large ligand, or was on Mo or a compound.", "A random 75 early fragments were searched again, about three times as hard and from another seed. In rev-vdW-DF2 that found a state over 0.1 eV lower (3% of a mean formation energy) in 6 of them, by at most 0.8 eV. The larger ones among them had had about 50 to 65 starts on PET-MAD, where later ones have 112."], "formation_energy_eV": {"reaction": "2 HF(g) + BH3(g) → BF2* + 2.5 H2(g)", "rev-vdW-DF2": -3.54, "r²SCAN+rVV10": -3.76, "optB88-vdW": -3.6, "RPBE": -2.9, "range": "0.86 eV, 25% of their mean size (0.22 eV without RPBE)", "signs": "agree"}, "in_rev-vdW-DF2": {"bonded": "B to 1 Rh", "bonds_to_the_slab_Å": {"B2–Rh(s)": [2.04]}, "own_bonds_Å": {"F1–B2": 1.34, "B2–F3": 1.34}, "bader_charge_e": 0.03, "bader_charges_e": {"F1": -0.84, "B2": 1.71, "F3": -0.84}, "work_function_eV": {"clean": 5.43, "with_it": 5.78}, "d_band_centre_of_the_bonded_atoms_when_clean_eV": -1.77, "largest_move_of_a_slab_atom_Å": 0.09, "wavenumbers_cm-1": "24 31 32 200 239 449 559 1083 1232", "poses_and_their_eV_above_it_on_the_structures_mesh": [["B to 2 Rh", -0.01], ["B to 1 Rh", 0.0]], "structure_Å": "F1 0.00 0.00 2.83; B2 1.14 0.03 2.12; F3 2.26 0.08 2.86; Rh(s) 1.19 -0.01 0.09"}, "run_times": ["a search for a fragment's poses with the learned potential PET-MAD (67 atoms): 328 s on 16 vCPUs (Intel Xeon).", "relaxations with a learned potential, and not DFT (67 atoms): 14 s on one shared H100.", "rev-vdW-DF2 relaxation of a slab, 6 runs (64 to 67 atoms): 27 to 212 s each on 16 vCPUs (AMD EPYC, Intel Xeon).", "rev-vdW-DF2 single point on a slab, with a search for lower electronic states, 4 runs (64 to 67 atoms): 21 to 333 s each on 16 vCPUs (AMD EPYC, Intel Xeon).", "r²SCAN+rVV10 single point on a slab, with a search for lower electronic states, 2 runs (64 to 67 atoms): 103 to 255 s each on 16 vCPUs (AMD EPYC, Intel Xeon).", "optB88-vdW single point on a slab, with a search for lower electronic states, 2 runs (64 to 67 atoms): 43 to 44 s each on 16 vCPUs (AMD EPYC).", "RPBE single point on a slab, with a search for lower electronic states, 2 runs (64 to 67 atoms): 26 to 124 s each on 16 vCPUs (AMD EPYC, Intel Xeon).", "rev-vdW-DF2 force constants of an adsorbate by finite differences in the DFT code (67 atoms): 449 s on 16 vCPUs (Intel Xeon)."]}